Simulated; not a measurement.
{"formula": "NiRh2Pt5", "space_group": "Fmmm", "property": "electric field gradients and quadrupole couplings", "method": {"name": "r²SCAN", "program": "our DFT code", "known_error": "These runs use our DFT code's usual PAW data, as the ground state did."}, "notes": ["The gradients are for atoms at rest. Vzz is the tensor's principal value of largest size. A coupling is the size of eQVzz/h, for the isotope's tabulated quadrupole moment Q (Stone, IAEA, INDC(NDS)-0833, 2021). A site's number counts its element's sites in the structure's order.", "Spin–orbit coupling is left out, which can move the gradients at and beside Pt. In our tests it moved some heavy elements' by next to nothing, and Bi's in Bi₂Se₃ by over half.", "The gradients are those of the magnetic state, whose order, uneven filling of the orbitals or slight distortion can give a site a gradient or an asymmetry that the structure's symmetry forbids. Where it makes a site's atoms differ, the largest is given. An NQR line leaves out the hyperfine field of that order, which would split it.", "The remaining notes are on the crystal's structure and ground state.", "The magnetic orders were compared without spin–orbit coupling, which is strong on Rh, and can change which is lowest.", "r²SCAN can give a metal moments that are too large, or that the real one lacks, and can choose the wrong order."], "caution": "Some of these results are doubtful; see the notes after them.", "values": {"sites": {"Ni": {"Vzz_1e21_V_per_m2": 3.24, "asymmetry": 0.88, "isotope": "61Ni", "quadrupole_coupling_size_MHz": 12.7, "highest_NQR_line_MHz": 7.12}, "Rh": {"Vzz_1e21_V_per_m2": 0.7, "asymmetry": 0.76}, "Pt1": {"Vzz_1e21_V_per_m2": -3.12, "asymmetry": 0.93, "Vzz_axis": "along b"}, "Pt2": {"Vzz_1e21_V_per_m2": -1.3, "asymmetry": 0.43, "Vzz_axis": "at 24° to its shortest bond (to Pt)"}}}, "structure": {"cell": {"a": 5.457, "b": 7.785, "c": 10.944}, "sites": [["Ni", "4a", 0, 0, 0], ["Rh", "8i", 0, 0, 0.2494], ["Pt", "4b", 0, 0, 0.5], ["Pt", "16j", 0.25, 0.25, 0.1248]], "relaxed_in": "r²SCAN", "starting_structure": "a calculated one from the Alexandria database"}, "ground_state": {"method": "r²SCAN", "program": "our DFT code", "energy_above_hull_meV_per_atom": 16, "magnetic_order": "ferromagnetic"}, "notes_on_the_results": {"notes": ["At Pt2, a coarser mesh of k-points changes the gradient by 7%.", "By Löwdin's projections in our DFT code, Pt1's d orbitals hold 8.95 electrons, and dxy + dx²−y² − (dxz + dyz)/2 − dz² is +0.03, with z along the axis of Vzz; Pt2's d orbitals hold 8.92 electrons, and dxy + dx²−y² − (dxz + dyz)/2 − dz² is +0.04, with z along the axis of Vzz. These counts move charge from anions to cations, so they compare only between sites with like neighbours, and to about 0.03 electron. A positive imbalance makes Vzz more positive, but uneven p orbitals, which aren't counted, often outweigh it.", "The gradient at Pt1 and Pt2 is what is left of large parts that cancel.", "The gradient at Ni is less sure than the known error says. In our repeats of gradients over 0.3 × 10²¹ V/m² that passed our other checks, our DFT code's and VASP's sizes differed by over a quarter at 17 of 48 sites of Ni, against 4% of the sites of most other elements.", "At Ni and Rh, a coarser mesh of k-points may change the gradient by up to a quarter, or by 0.04 × 10²¹ V/m² where it is small.", "We haven't compared a gradient at Pt1 and Pt2 with measurement, so the known error doesn't cover it.", "Where the asymmetry is near 1, Vzz's sign and axis say little."]}, "run_times": {"this_property": ["Our DFT code, r²SCAN single point with electric field gradients (8 atoms, 3,456 k-points, spin-polarised): 3.4 min on 16 vCPUs (Intel Xeon).", "Our DFT code, r²SCAN single point with electric field gradients on a coarser k-mesh as a check (8 atoms, 1,536 k-points, spin-polarised): 1.7 min on 16 vCPUs (Intel Xeon).", "Our DFT code, r²SCAN single point (8 atoms, 972 k-points, spin-polarised): 54 s on 16 vCPUs (AMD EPYC).", "Together these used 96 vCPU-minutes."]}}